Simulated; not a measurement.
{"formula": "Fr2RbIrF6", "space_group": "Fm-3m", "property": "Mössbauer parameters", "of": {"nucleus": "193Ir"}, "method": {"name": "r²SCAN", "program": "dft", "known_error": "In our tests its isomer shifts missed 7 measured ones by 0.12 mm/s on average, of a range of 2.5, but none was in an alloy."}, "notes": ["The parameters are for atoms at rest. They are calculated with harder PAW data than usual. Velocities are for the γ ray of 73 keV.", "The isomer shift is against Ir metal, from the density at the nucleus by a straight line that is fitted to the measured shifts of 7 sites. So few sites make the known error itself unsure, and five of them are complex ions, which we calculated in salts of our own choice.", "The values leave out spin–orbit coupling.", "The remaining notes are on the crystal's structure and ground state.", "Nearly all the compounds of Fr from which the hull is built are copies of like elements' compounds, so a missing competing phase is likelier than usual.", "In our tests on compounds of Rh, Ir, Pd, Pt or Au with oxygen or a halogen, the gap in r²SCAN was typically 30 to 50% narrower than HSE06's, which may itself be too wide.", "With spin–orbit coupling a gap in r²SCAN is usually too narrow, so it needn't be nearer the real one than the gap without."], "values": {"sites": {"Ir": {"isomer_shift_mm_per_s": -3.07, "quadrupole_splitting_mm_per_s": 0}}}, "structure": {"cell": {"a": 9.364}, "sites": [["Fr", "8c", 0.25, 0.25, 0.25], ["Rb", "4a", 0, 0, 0], ["Ir", "4b", 0.5, 0.5, 0.5], ["F", "24e", 0.2844, 0, 0]], "relaxed_in": "r²SCAN", "starting_structure": "a guess, made by putting other elements into another crystal's structure, with its cell estimated from like compounds, by learned potentials and a fit to DFT's volumes"}, "ground_state": {"method": "r²SCAN", "program": "dft", "energy_above_hull_meV_per_atom": 0, "magnetic_order": "none"}, "notes_on_the_results": {"notes": ["By Löwdin's projections, Ir's d orbitals hold 7.16 electrons. These counts move charge from anions to cations, so they compare only between sites with like neighbours, and to about 0.03 electron."]}, "run_times": {"this_property": ["r²SCAN single point with electric field gradients (10 atoms, 6×6×6 k-mesh, 800 eV cutoff): 21 s on 4 vCPUs (Intel Xeon).", "r²SCAN single point (10 atoms, 6×6×6 k-mesh): 15 s on 4 vCPUs (Intel Xeon).", "Together these used 2.4 vCPU-minutes."]}}